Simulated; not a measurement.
{"material": "amorphous Lu₀.₇Ba₀.₃O₁.₃₅ on 4H-SiC", "family": "amorphous insulators on GaN and silicon carbide", "design": {"channel": "4H-SiC", "host": "Lu", "guest": "Ba", "share": 0.3, "nitrogen": 0}, "what": "one periodic stack of amorphous Lu₀.₇Ba₀.₃O₁.₃₅ and 4H-SiC(0001), with two interfaces", "formula": "Ba12Lu28C120H24O66Si120", "method": "Quenched from the melt with the learned potential PET-MAD, and partly relaxed in r²SCAN with the channel's inner planes held. The barriers use this stack's line-up, HSE06 edges for the channel, and dielectric-dependent PBE0 edges for the vibrating glass. The channel is two mirrored halves, whose backs are capped with hydrogen and face each other across a gap.", "check_against_measurements": {"summary": "Barriers for holes were compared with 18 photoemission values from three groups, mostly of simple oxides on GaN. A change of insulator within one group's values was 0.63 eV off, against 1.03 eV for predicting no change, but among the metal oxides alone it was hardly better than predicting no change. Barriers for electrons failed the same check (1.6 eV off, no better than no change), and oxynitrides, the interface's own dipole and the other properties are unchecked.", "properties": {"barrier for holes": {"bar": "missed, with an error in a change of 0.63 eV, where 0.5 was allowed and predicting no change gives 1.03", "least_change_taken_as_resolved": "0.65 eV"}}, "failed": {"barrier for electrons": "an error in a change of 1.63 eV, against a bar of 0.50 and 1.60 for predicting no change"}}, "known_limit": "Against 12 measured cases on GaN and SiC, ten of this method's conduction edges were within about 0.8 eV, as often high as low. MgO's was about 3 eV too low, and that of an oxide of Al and Ti 1.5 eV too high. So a change in the barrier for electrons between insulators was no better than predicting none.", "caveats": ["By our own rule, a cell is partly crystallised if its cations' strongest Bragg peak is over half a perfect crystal's. Glassy ones have 0.15 to 0.4 of it, and some lie between.", "The hybrid's gaps of these glasses can miss those of real films by about 2 eV either way. Silica's is 9.9 eV against a measured 8.9 (Afanas'ev and Stesmans, 2000), and MgO's barriers on GaN are 2.3 eV for holes and 0.1 for electrons, against a measured 1.2 and 2.8 (Supardan and colleagues, 2019)."], "quench_ps": 13.8, "partly_crystallised": false, "strongest_bragg_peak_of_the_cations": 0.331, "barriers_ev": {"electrons": 0.393, "holes": 1.769}, "r2scan_gap_at_one_k_point_ev": 1.913, "largest_force_left_ev_angstrom": 0.381, "structure_from_learned_potential": {"lattice_angstrom": [[9.228, 5.328, 0.0], [-9.228, 5.328, 0.0], [0.0, 0.0, 47.355]], "sites_fractional": [["Si", 0.996, 0.5013, 0.5802], ["Si", 0.1655, 0.837, 0.5796], ["Si", 0.0026, 0.0025, 0.5688], ["Si", 0.1668, 0.3391, 0.5815], ["Si", 0.3315, 0.6722, 0.5797], ["Si", 0.3372, 0.1756, 0.5785], ["Si", 0.5035, 0.5039, 0.5789], ["Si", 0.668, 0.8326, 0.58], ["Si", 0.5062, 0.0068, 0.5796], ["Si", 0.6665, 0.3375, 0.5807], ["Si", 0.835, 0.6737, 0.5785], ["Si", 0.8355, 0.1744, 0.5803], ["C", 0.1643, 0.67, 0.566], ["C", 0.3363, 0.0046, 0.5668], ["C", 0.1686, 0.1728, 0.5656], ["C", 0.3332, 0.5031, 0.5668], ["C", 0.5033, 0.8382, 0.5665], ["C", 0.5019, 0.3373, 0.5651], ["C", 0.6673, 0.6704, 0.5649], ["C", 0.8339, 0.0033, 0.5665], ["C", 0.6697, 0.1714, 0.566], ["C", 0.8315, 0.5037, 0.566], ["C", 0.0026, 0.836, 0.5637], ["C", 0.0015, 0.3358, 0.5663], ["Si", 0.1661, 0.667, 0.5261], ["Si", 0.3346, 0.0006, 0.5262], ["Si", 0.168, 0.1691, 0.5248], ["Si", 0.3327, 0.5006, 0.5264], ["Si", 0.5002, 0.8338, 0.5262], ["Si", 0.5012, 0.3342, 0.5256], ["Si", 0.6659, 0.6666, 0.5256], ["Si", 0.832, 0.0004, 0.525], ["Si", 0.6673, 0.168, 0.526], ["Si", 0.8324, 0.5, 0.5262], ["Si", 0.0005, 0.8323, 0.5242], ["Si", 0.0004, 0.3343, 0.5263], ["C", 0.1667, 0.5, 0.5124], ["C", 0.3333, 0.8333, 0.5124], ["C", 0.1667, 1.0, 0.5124], ["C", 0.3333, 0.3333, 0.5124], ["C", 0.5, 0.6667, 0.5124], ["C", 0.5, 0.1667, 0.5124], ["C", 0.6667, 0.5, 0.5124], ["C", 0.8333, 0.8333, 0.5124], ["C", 0.6667, 1.0, 0.5124], ["C", 0.8333, 0.3333, 0.5124], ["C", 0.0, 0.6667, 0.5124], ["C", 0.0, 0.1667, 0.5124], ["Si", 0.1667, 0.5, 0.4724], ["Si", 0.3333, 0.8333, 0.4724], ["Si", 0.1667, 1.0, 0.4724], ["Si", 0.3333, 0.3333, 0.4724], ["Si", 0.5, 0.6667, 0.4724], ["Si", 0.5, 0.1667, 0.4724], ["Si", 0.6667, 0.5, 0.4724], ["Si", 0.8333, 0.8333, 0.4724], ["Si", 0.6667, 1.0, 0.4724], ["Si", 0.8333, 0.3333, 0.4724], ["Si", 0.0, 0.6667, 0.4724], ["Si", 0.0, 0.1667, 0.4724], ["C", 0.1667, 0.6667, 0.459], ["C", 0.3333, 0.0, 0.459], ["C", 0.1667, 0.1667, 0.459], ["C", 0.3333, 0.5, 0.459], ["C", 0.5, 0.8333, 0.459], ["C", 0.5, 0.3333, 0.459], ["C", 0.6667, 0.6667, 0.459], ["C", 0.8333, 0.0, 0.459], ["C", 0.6667, 0.1667, 0.459], ["C", 0.8333, 0.5, 0.459], ["C", 0.0, 0.8333, 0.459], ["C", 0.0, 0.3333, 0.459], ["Si", 0.1667, 0.6667, 0.4192], ["Si", 0.3333, 0.0, 0.4192], ["Si", 0.1667, 0.1667, 0.4192], ["Si", 0.3333, 0.5, 0.4192], ["Si", 0.5, 0.8333, 0.4192], ["Si", 0.5, 0.3333, 0.4192], ["Si", 0.6667, 0.6667, 0.4192], ["Si", 0.8333, 0.0, 0.4192], ["Si", 0.6667, 0.1667, 0.4192], ["Si", 0.8333, 0.5, 0.4192], ["Si", 0.0, 0.8333, 0.4192], ["Si", 0.0, 0.3333, 0.4192], ["C", 1.0, 0.5, 0.406], ["C", 0.1667, 0.8333, 0.406], ["C", 0.0, 0.0, 0.406], ["C", 0.1667, 0.3333, 0.406], ["C", 0.3333, 0.6667, 0.406], ["C", 0.3333, 0.1667, 0.406], ["C", 0.5, 0.5, 0.406], ["C", 0.6667, 0.8333, 0.406], ["C", 0.5, 1.0, 0.406], ["C", 0.6667, 0.3333, 0.406], ["C", 0.8333, 0.6667, 0.406], ["C", 0.8333, 0.1667, 0.406], ["Si", 1.0, 0.5, 0.366], ["Si", 0.1667, 0.8333, 0.366], ["Si", 0.0, 0.0, 0.366], ["Si", 0.1667, 0.3333, 0.366], ["Si", 0.3333, 0.6667, 0.366], ["Si", 0.3333, 0.1667, 0.366], ["Si", 0.5, 0.5, 0.366], ["Si", 0.6667, 0.8333, 0.366], ["Si", 0.5, 1.0, 0.366], ["Si", 0.6667, 0.3333, 0.366], ["Si", 0.8333, 0.6667, 0.366], ["Si", 0.8333, 0.1667, 0.366], ["C", 0.1667, 0.6667, 0.3527], ["C", 0.3333, 0.0, 0.3527], ["C", 0.1667, 0.1667, 0.3527], ["C", 0.3333, 0.5, 0.3527], ["C", 0.5, 0.8333, 0.3527], ["C", 0.5, 0.3333, 0.3527], ["C", 0.6667, 0.6667, 0.3527], ["C", 0.8333, 0.0, 0.3527], ["C", 0.6667, 0.1667, 0.3527], ["C", 0.8333, 0.5, 0.3527], ["C", 0.0, 0.8333, 0.3527], ["C", 0.0, 0.3333, 0.3527], ["H", 0.1667, 0.6667, 0.3301], ["H", 0.3333, 0.0, 0.3301], ["H", 0.1667, 0.1667, 0.3301], ["H", 0.3333, 0.5, 0.3301], ["H", 0.5, 0.8333, 0.3301], ["H", 0.5, 0.3333, 0.3301], ["H", 0.6667, 0.6667, 0.3301], ["H", 0.8333, 0.0, 0.3301], ["H", 0.6667, 0.1667, 0.3301], ["H", 0.8333, 0.5, 0.3301], ["H", 0.0, 0.8333, 0.3301], ["H", 0.0, 0.3333, 0.3301], ["Si", 0.9995, 0.5007, 0.9999], ["Si", 0.1657, 0.8374, 0.9984], ["Si", 0.9932, 0.0008, 0.9988], ["Si", 0.1647, 0.3334, 0.0091], ["Si", 0.3303, 0.6707, 0.9988], ["Si", 0.3301, 0.1697, 0.9996], ["Si", 0.5034, 0.4997, 0.9999], ["Si", 0.662, 0.828, 0.9994], ["Si", 0.5017, 0.0026, 0.9985], ["Si", 0.6679, 0.3351, 0.9991], ["Si", 0.8372, 0.6682, 0.0001], ["Si", 0.8314, 0.1674, 0.9989], ["C", 0.1647, 0.6691, 0.0129], ["C", 0.3333, 0.0029, 0.0122], ["C", 0.1626, 0.1646, 0.0137], ["C", 0.3337, 0.5021, 0.0128], ["C", 0.4983, 0.8335, 0.0125], ["C", 0.499, 0.3325, 0.0133], ["C", 0.6677, 0.6663, 0.0134], ["C", 0.8282, 0.999, 0.0127], ["C", 0.6674, 0.1684, 0.0129], ["C", 0.8339, 0.5, 0.0134], ["C", 0.0009, 0.8385, 0.0129], ["C", 0.9975, 0.3334, 0.0137], ["Si", 0.1663, 0.668, 0.0527], ["Si", 0.3338, 0.0004, 0.0525], ["Si", 0.1659, 0.1649, 0.0541], ["Si", 0.3345, 0.5015, 0.0538], ["Si", 0.4998, 0.834, 0.0526], ["Si", 0.5005, 0.333, 0.053], ["Si", 0.6674, 0.6667, 0.0531], ["Si", 0.8316, 0.9991, 0.0527], ["Si", 0.6663, 0.1665, 0.0527], ["Si", 0.8333, 0.5001, 0.053], ["Si", 0.0001, 0.8342, 0.0527], ["Si", 0.9984, 0.3333, 0.0541], ["C", 0.1667, 0.5, 0.0663], ["C", 0.3333, 0.8333, 0.0663], ["C", 0.1667, 1.0, 0.0663], ["C", 0.3333, 0.3333, 0.0663], ["C", 0.5, 0.6667, 0.0663], ["C", 0.5, 0.1667, 0.0663], ["C", 0.6667, 0.5, 0.0663], ["C", 0.8333, 0.8333, 0.0663], ["C", 0.6667, 1.0, 0.0663], ["C", 0.8333, 0.3333, 0.0663], ["C", 0.0, 0.6667, 0.0663], ["C", 0.0, 0.1667, 0.0663], ["Si", 0.1667, 0.5, 0.1063], ["Si", 0.3333, 0.8333, 0.1063], ["Si", 0.1667, 1.0, 0.1063], ["Si", 0.3333, 0.3333, 0.1063], ["Si", 0.5, 0.6667, 0.1063], ["Si", 0.5, 0.1667, 0.1063], ["Si", 0.6667, 0.5, 0.1063], ["Si", 0.8333, 0.8333, 0.1063], ["Si", 0.6667, 1.0, 0.1063], ["Si", 0.8333, 0.3333, 0.1063], ["Si", 0.0, 0.6667, 0.1063], ["Si", 0.0, 0.1667, 0.1063], ["C", 0.1667, 0.6667, 0.1197], ["C", 0.3333, 0.0, 0.1197], ["C", 0.1667, 0.1667, 0.1197], ["C", 0.3333, 0.5, 0.1197], ["C", 0.5, 0.8333, 0.1197], ["C", 0.5, 0.3333, 0.1197], ["C", 0.6667, 0.6667, 0.1197], ["C", 0.8333, 0.0, 0.1197], ["C", 0.6667, 0.1667, 0.1197], ["C", 0.8333, 0.5, 0.1197], ["C", 0.0, 0.8333, 0.1197], ["C", 0.0, 0.3333, 0.1197], ["Si", 0.1667, 0.6667, 0.1595], ["Si", 0.3333, 0.0, 0.1595], ["Si", 0.1667, 0.1667, 0.1595], ["Si", 0.3333, 0.5, 0.1595], ["Si", 0.5, 0.8333, 0.1595], ["Si", 0.5, 0.3333, 0.1595], ["Si", 0.6667, 0.6667, 0.1595], ["Si", 0.8333, 0.0, 0.1595], ["Si", 0.6667, 0.1667, 0.1595], ["Si", 0.8333, 0.5, 0.1595], ["Si", 0.0, 0.8333, 0.1595], ["Si", 0.0, 0.3333, 0.1595], ["C", 1.0, 0.5, 0.1727], ["C", 0.1667, 0.8333, 0.1727], ["C", 0.0, 0.0, 0.1727], ["C", 0.1667, 0.3333, 0.1727], ["C", 0.3333, 0.6667, 0.1727], ["C", 0.3333, 0.1667, 0.1727], ["C", 0.5, 0.5, 0.1727], ["C", 0.6667, 0.8333, 0.1727], ["C", 0.5, 1.0, 0.1727], ["C", 0.6667, 0.3333, 0.1727], ["C", 0.8333, 0.6667, 0.1727], ["C", 0.8333, 0.1667, 0.1727], ["Si", 1.0, 0.5, 0.2127], ["Si", 0.1667, 0.8333, 0.2127], ["Si", 0.0, 0.0, 0.2127], ["Si", 0.1667, 0.3333, 0.2127], ["Si", 0.3333, 0.6667, 0.2127], ["Si", 0.3333, 0.1667, 0.2127], ["Si", 0.5, 0.5, 0.2127], ["Si", 0.6667, 0.8333, 0.2127], ["Si", 0.5, 1.0, 0.2127], ["Si", 0.6667, 0.3333, 0.2127], ["Si", 0.8333, 0.6667, 0.2127], ["Si", 0.8333, 0.1667, 0.2127], ["C", 0.1667, 0.6667, 0.226], ["C", 0.3333, 0.0, 0.226], ["C", 0.1667, 0.1667, 0.226], ["C", 0.3333, 0.5, 0.226], ["C", 0.5, 0.8333, 0.226], ["C", 0.5, 0.3333, 0.226], ["C", 0.6667, 0.6667, 0.226], ["C", 0.8333, 0.0, 0.226], ["C", 0.6667, 0.1667, 0.226], ["C", 0.8333, 0.5, 0.226], ["C", 0.0, 0.8333, 0.226], ["C", 0.0, 0.3333, 0.226], ["H", 0.1667, 0.6667, 0.2486], ["H", 0.3333, 0.0, 0.2486], ["H", 0.1667, 0.1667, 0.2486], ["H", 0.3333, 0.5, 0.2486], ["H", 0.5, 0.8333, 0.2486], ["H", 0.5, 0.3333, 0.2486], ["H", 0.6667, 0.6667, 0.2486], ["H", 0.8333, 0.0, 0.2486], ["H", 0.6667, 0.1667, 0.2486], ["H", 0.8333, 0.5, 0.2486], ["H", 0.0, 0.8333, 0.2486], ["H", 0.0, 0.3333, 0.2486], ["O", 0.5939, 0.4695, 0.7301], ["O", 0.243, 0.7818, 0.7334], ["Ba", 0.0382, 0.8569, 0.6897], ["Lu", 0.4195, 0.9042, 0.7035], ["O", 0.1559, 0.4564, 0.7585], ["Ba", 0.8171, 0.3329, 0.9194], ["O", 0.5026, 0.5008, 0.9661], ["O", 0.7435, 0.8397, 0.7501], ["O", 0.3002, 0.1994, 0.8656], ["O", 0.6476, 0.266, 0.684], ["O", 0.5732, 0.1172, 0.8448], ["Lu", 0.5072, 0.5929, 0.697], ["O", 0.9833, 0.0814, 0.6895], ["O", 0.9832, 0.4869, 0.6134], ["Lu", 0.7006, 0.6304, 0.6438], ["O", 0.6522, 0.577, 0.8544], ["O", 0.678, 0.8371, 0.6146], ["O", 0.6576, 0.3245, 0.6148], ["O", 0.5596, 0.4489, 0.6722], ["O", 0.999, 0.4871, 0.9656], ["Lu", 0.0518, 0.5808, 0.7431], ["Ba", 0.1071, 0.9931, 0.922], ["O", 0.5565, 0.5693, 0.7879], ["Ba", 0.7949, 0.0746, 0.8537], ["Lu", 0.4231, 0.0969, 0.8758], ["O", 0.8355, 0.1911, 0.7946], ["O", 0.8609, 0.6123, 0.9116], ["O", 0.9866, 0.6545, 0.8505], ["Ba", 0.7172, 0.2312, 0.7471], ["O", 0.9229, 0.555, 0.7819], ["Lu", 0.6838, 0.6375, 0.9365], ["O", 0.8085, 0.8368, 0.9121], ["O", 0.7404, 0.7673, 0.6822], ["O", 0.5458, 0.2886, 0.9013], ["O", 0.8504, 0.7103, 0.6113], ["Lu", 0.4395, 0.2525, 0.6996], ["Lu", 0.054, 0.355, 0.8], ["O", 0.9136, 0.6733, 0.7283], ["O", 0.8873, 0.6211, 0.6648], ["Lu", 0.4537, 0.3728, 0.7646], ["Lu", 0.7784, 0.4894, 0.6974], ["O", 0.4818, 0.5537, 0.9118], ["Ba", 0.2556, 0.4365, 0.9411], ["Ba", 0.2523, 0.0071, 0.7619], ["O", 0.5077, 0.0109, 0.9643], ["O", 0.4523, 0.0893, 0.7251], ["Lu", 0.3249, 0.0119, 0.6358], ["Lu", 0.0417, 0.6532, 0.9379], ["Lu", 0.4169, 0.9058, 0.8271], ["Lu", 0.7898, 0.6787, 0.7622], ["Lu", 0.1451, 0.0767, 0.834], ["Lu", 0.1708, 0.5928, 0.8603], ["Lu", 0.857, 0.7226, 0.8739], ["Lu", 0.0571, 0.7352, 0.8106], ["Ba", 0.4327, 0.8161, 0.9184], ["O", 0.5877, 0.8558, 0.8183], ["Lu", 0.5074, 0.8233, 0.6413], ["O", 0.5149, 0.7832, 0.7159], ["Ba", 0.4171, 0.7069, 0.7653], ["O", 0.7214, 0.0731, 0.9065], ["O", 0.8984, 0.1276, 0.74], ["O", 0.3218, 0.663, 0.965], ["O", 0.5272, 0.2521, 0.7822], ["O", 0.6438, 0.9994, 0.6727], ["O", 0.5134, 0.0156, 0.6156], ["O", 0.85, 0.6674, 0.9662], ["O", 0.2878, 0.4004, 0.6904], ["O", 0.9891, 0.0177, 0.9647], ["O", 0.5169, 0.5028, 0.6129], ["Ba", 0.9596, 0.0491, 0.637], ["O", 0.3226, 0.8518, 0.6642], ["O", 0.0092, 0.3859, 0.8422], ["O", 0.3457, 0.8403, 0.8669], ["O", 0.0906, 0.1757, 0.8011], ["O", 0.1428, 0.5814, 0.907], ["O", 0.3139, 0.1768, 0.9652], ["O", 0.6586, 0.8155, 0.9645], ["O", 0.6648, 0.3334, 0.9648], ["O", 0.1599, 0.8366, 0.964], ["O", 0.2918, 0.1329, 0.6677], ["Lu", 0.8796, 0.0209, 0.778], ["O", 0.9513, 0.8493, 0.7888], ["Lu", 0.5389, 0.6463, 0.8277], ["Lu", 0.4774, 0.1716, 0.9421], ["O", 0.3304, 0.688, 0.6134], ["O", 0.9676, 0.9428, 0.8586], ["O", 0.3388, 0.0001, 0.9148], ["O", 0.1698, 0.3277, 0.6161], ["Lu", 0.7631, 0.9467, 0.7067], ["Ba", 0.7305, 0.367, 0.8224], ["Ba", 0.1256, 0.5724, 0.6537], ["O", 0.4582, 0.6209, 0.6564], ["O", 0.3299, 0.1876, 0.6126], ["O", 0.8316, 0.1666, 0.6149], ["O", 0.8441, 0.1789, 0.9649], ["Lu", 0.1087, 0.2693, 0.719], ["O", 0.9387, 0.4303, 0.7118], ["Lu", 0.7959, 0.9935, 0.939], ["O", 0.3553, 0.5309, 0.8529], ["Lu", 0.4576, 0.4278, 0.8776], ["Lu", 0.3555, 0.3735, 0.6445], ["Lu", 0.6934, 0.1994, 0.6448], ["O", 0.2362, 0.6918, 0.8117], ["O", 0.1539, 0.8534, 0.6135], ["O", 0.2425, 0.9615, 0.8178], ["O", 0.2732, 0.2298, 0.7376]]}, "structure_after_r2scan": {"lattice_angstrom": [[9.228, 5.328, 0.0], [-9.228, 5.328, 0.0], [0.0, 0.0, 47.355]], "sites_fractional": [["Si", 0.9973, 0.501, 0.5796], ["Si", 0.1626, 0.8327, 0.5787], ["Si", 0.0025, 0.0016, 0.5694], ["Si", 0.1669, 0.3366, 0.5813], ["Si", 0.3297, 0.6693, 0.5789], ["Si", 0.3374, 0.1699, 0.5788], ["Si", 0.5014, 0.5006, 0.5796], ["Si", 0.6639, 0.8305, 0.5789], ["Si", 0.5045, 0.0026, 0.5795], ["Si", 0.669, 0.3383, 0.5807], ["Si", 0.8338, 0.6744, 0.5785], ["Si", 0.8378, 0.1718, 0.5806], ["C", 0.1638, 0.6679, 0.5652], ["C", 0.3351, 0.0007, 0.5665], ["C", 0.1695, 0.1706, 0.5659], ["C", 0.3333, 0.5012, 0.5667], ["C", 0.5008, 0.8359, 0.5657], ["C", 0.5017, 0.3347, 0.5656], ["C", 0.665, 0.6674, 0.5651], ["C", 0.8334, 0.0014, 0.5662], ["C", 0.67, 0.1702, 0.5669], ["C", 0.8321, 0.5044, 0.566], ["C", 0.0007, 0.8348, 0.5635], ["C", 0.0016, 0.3342, 0.5662], ["Si", 0.1661, 0.6667, 0.5259], ["Si", 0.3345, 0.9998, 0.5261], ["Si", 0.1681, 0.1685, 0.5249], ["Si", 0.3328, 0.5002, 0.5265], ["Si", 0.4996, 0.8333, 0.5259], ["Si", 0.5012, 0.3337, 0.526], ["Si", 0.6652, 0.6656, 0.5257], ["Si", 0.8324, 0.0002, 0.525], ["Si", 0.6676, 0.1681, 0.5264], ["Si", 0.8322, 0.5003, 0.5262], ["Si", 1.0, 0.8321, 0.5241], ["Si", 0.0005, 0.3339, 0.5264], ["C", 0.1667, 0.5, 0.5124], ["C", 0.3333, 0.8333, 0.5124], ["C", 0.1667, 1.0, 0.5124], ["C", 0.3333, 0.3333, 0.5124], ["C", 0.5, 0.6667, 0.5124], ["C", 0.5, 0.1667, 0.5124], ["C", 0.6667, 0.5, 0.5124], ["C", 0.8333, 0.8333, 0.5124], ["C", 0.6667, 1.0, 0.5124], ["C", 0.8333, 0.3333, 0.5124], ["C", 0.0, 0.6667, 0.5124], ["C", 0.0, 0.1667, 0.5124], ["Si", 0.1667, 0.5, 0.4724], ["Si", 0.3333, 0.8333, 0.4724], ["Si", 0.1667, 1.0, 0.4724], ["Si", 0.3333, 0.3333, 0.4724], ["Si", 0.5, 0.6667, 0.4724], ["Si", 0.5, 0.1667, 0.4724], ["Si", 0.6667, 0.5, 0.4724], ["Si", 0.8333, 0.8333, 0.4724], ["Si", 0.6667, 1.0, 0.4724], ["Si", 0.8333, 0.3333, 0.4724], ["Si", 0.0, 0.6667, 0.4724], ["Si", 0.0, 0.1667, 0.4724], ["C", 0.1667, 0.6667, 0.459], ["C", 0.3333, 0.0, 0.459], ["C", 0.1667, 0.1667, 0.459], ["C", 0.3333, 0.5, 0.459], ["C", 0.5, 0.8333, 0.459], ["C", 0.5, 0.3333, 0.459], ["C", 0.6667, 0.6667, 0.459], ["C", 0.8333, 0.0, 0.459], ["C", 0.6667, 0.1667, 0.459], ["C", 0.8333, 0.5, 0.459], ["C", 0.0, 0.8333, 0.459], ["C", 0.0, 0.3333, 0.459], ["Si", 0.1667, 0.6667, 0.4192], ["Si", 0.3333, 0.0, 0.4192], ["Si", 0.1667, 0.1667, 0.4192], ["Si", 0.3333, 0.5, 0.4192], ["Si", 0.5, 0.8333, 0.4192], ["Si", 0.5, 0.3333, 0.4192], ["Si", 0.6667, 0.6667, 0.4192], ["Si", 0.8333, 0.0, 0.4192], ["Si", 0.6667, 0.1667, 0.4192], ["Si", 0.8333, 0.5, 0.4192], ["Si", 0.0, 0.8333, 0.4192], ["Si", 0.0, 0.3333, 0.4192], ["C", 1.0, 0.5, 0.406], ["C", 0.1667, 0.8333, 0.406], ["C", 0.0, 0.0, 0.406], ["C", 0.1667, 0.3333, 0.406], ["C", 0.3333, 0.6667, 0.406], ["C", 0.3333, 0.1667, 0.406], ["C", 0.5, 0.5, 0.406], ["C", 0.6667, 0.8333, 0.406], ["C", 0.5, 1.0, 0.406], ["C", 0.6667, 0.3333, 0.406], ["C", 0.8333, 0.6667, 0.406], ["C", 0.8333, 0.1667, 0.406], ["Si", 1.0, 0.5, 0.366], ["Si", 0.1667, 0.8333, 0.366], ["Si", 0.0, 0.0, 0.366], ["Si", 0.1667, 0.3333, 0.366], ["Si", 0.3333, 0.6667, 0.366], ["Si", 0.3333, 0.1667, 0.366], ["Si", 0.5, 0.5, 0.366], ["Si", 0.6667, 0.8333, 0.366], ["Si", 0.5, 1.0, 0.366], ["Si", 0.6667, 0.3333, 0.366], ["Si", 0.8333, 0.6667, 0.366], ["Si", 0.8333, 0.1667, 0.366], ["C", 0.1667, 0.6667, 0.3527], ["C", 0.3333, 0.0, 0.3527], ["C", 0.1667, 0.1667, 0.3527], ["C", 0.3333, 0.5, 0.3527], ["C", 0.5, 0.8333, 0.3527], ["C", 0.5, 0.3333, 0.3527], ["C", 0.6667, 0.6667, 0.3527], ["C", 0.8333, 0.0, 0.3527], ["C", 0.6667, 0.1667, 0.3527], ["C", 0.8333, 0.5, 0.3527], ["C", 0.0, 0.8333, 0.3527], ["C", 0.0, 0.3333, 0.3527], ["H", 0.1667, 0.6667, 0.3301], ["H", 0.3333, 0.0, 0.3301], ["H", 0.1667, 0.1667, 0.3301], ["H", 0.3333, 0.5, 0.3301], ["H", 0.5, 0.8333, 0.3301], ["H", 0.5, 0.3333, 0.3301], ["H", 0.6667, 0.6667, 0.3301], ["H", 0.8333, 0.0, 0.3301], ["H", 0.6667, 0.1667, 0.3301], ["H", 0.8333, 0.5, 0.3301], ["H", 0.0, 0.8333, 0.3301], ["H", 0.0, 0.3333, 0.3301], ["Si", 0.9973, 0.4999, 0.9994], ["Si", 0.1641, 0.8344, 0.9989], ["Si", 0.9928, 0.9997, 0.9986], ["Si", 0.163, 0.3319, 0.0094], ["Si", 0.3263, 0.6664, 0.9978], ["Si", 0.3299, 0.1669, 0.9992], ["Si", 0.5014, 0.4988, 0.0007], ["Si", 0.6594, 0.8247, 0.9999], ["Si", 0.5016, 0.997, 0.999], ["Si", 0.6617, 0.3295, 0.9986], ["Si", 0.8341, 0.6657, 0.9998], ["Si", 0.8302, 0.1673, 0.9996], ["C", 0.1631, 0.6667, 0.0128], ["C", 0.3332, 0.0006, 0.012], ["C", 0.1623, 0.1637, 0.0133], ["C", 0.3315, 0.5007, 0.0128], ["C", 0.4949, 0.8281, 0.0126], ["C", 0.4966, 0.3308, 0.0132], ["C", 0.6663, 0.6646, 0.014], ["C", 0.8271, 0.9974, 0.0125], ["C", 0.6649, 0.1657, 0.0131], ["C", 0.8301, 0.4963, 0.0127], ["C", 0.9991, 0.8363, 0.0127], ["C", 0.9968, 0.3332, 0.0138], ["Si", 0.1661, 0.6674, 0.0526], ["Si", 0.334, 0.0003, 0.0523], ["Si", 0.166, 0.1649, 0.054], ["Si", 0.3338, 0.5013, 0.0538], ["Si", 0.4986, 0.8325, 0.0526], ["Si", 0.5003, 0.3325, 0.0528], ["Si", 0.6673, 0.6664, 0.0532], ["Si", 0.8313, 0.9985, 0.0526], ["Si", 0.6659, 0.1661, 0.0527], ["Si", 0.8326, 0.4994, 0.0526], ["Si", 0.9995, 0.8338, 0.0526], ["Si", 0.9984, 0.3335, 0.0542], ["C", 0.1667, 0.5, 0.0663], ["C", 0.3333, 0.8333, 0.0663], ["C", 0.1667, 1.0, 0.0663], ["C", 0.3333, 0.3333, 0.0663], ["C", 0.5, 0.6667, 0.0663], ["C", 0.5, 0.1667, 0.0663], ["C", 0.6667, 0.5, 0.0663], ["C", 0.8333, 0.8333, 0.0663], ["C", 0.6667, 1.0, 0.0663], ["C", 0.8333, 0.3333, 0.0663], ["C", 0.0, 0.6667, 0.0663], ["C", 0.0, 0.1667, 0.0663], ["Si", 0.1667, 0.5, 0.1063], ["Si", 0.3333, 0.8333, 0.1063], ["Si", 0.1667, 1.0, 0.1063], ["Si", 0.3333, 0.3333, 0.1063], ["Si", 0.5, 0.6667, 0.1063], ["Si", 0.5, 0.1667, 0.1063], ["Si", 0.6667, 0.5, 0.1063], ["Si", 0.8333, 0.8333, 0.1063], ["Si", 0.6667, 1.0, 0.1063], ["Si", 0.8333, 0.3333, 0.1063], ["Si", 0.0, 0.6667, 0.1063], ["Si", 0.0, 0.1667, 0.1063], ["C", 0.1667, 0.6667, 0.1197], ["C", 0.3333, 0.0, 0.1197], ["C", 0.1667, 0.1667, 0.1197], ["C", 0.3333, 0.5, 0.1197], ["C", 0.5, 0.8333, 0.1197], ["C", 0.5, 0.3333, 0.1197], ["C", 0.6667, 0.6667, 0.1197], ["C", 0.8333, 0.0, 0.1197], ["C", 0.6667, 0.1667, 0.1197], ["C", 0.8333, 0.5, 0.1197], ["C", 0.0, 0.8333, 0.1197], ["C", 0.0, 0.3333, 0.1197], ["Si", 0.1667, 0.6667, 0.1595], ["Si", 0.3333, 0.0, 0.1595], ["Si", 0.1667, 0.1667, 0.1595], ["Si", 0.3333, 0.5, 0.1595], ["Si", 0.5, 0.8333, 0.1595], ["Si", 0.5, 0.3333, 0.1595], ["Si", 0.6667, 0.6667, 0.1595], ["Si", 0.8333, 0.0, 0.1595], ["Si", 0.6667, 0.1667, 0.1595], ["Si", 0.8333, 0.5, 0.1595], ["Si", 0.0, 0.8333, 0.1595], ["Si", 0.0, 0.3333, 0.1595], ["C", 1.0, 0.5, 0.1727], ["C", 0.1667, 0.8333, 0.1727], ["C", 0.0, 0.0, 0.1727], ["C", 0.1667, 0.3333, 0.1727], ["C", 0.3333, 0.6667, 0.1727], ["C", 0.3333, 0.1667, 0.1727], ["C", 0.5, 0.5, 0.1727], ["C", 0.6667, 0.8333, 0.1727], ["C", 0.5, 1.0, 0.1727], ["C", 0.6667, 0.3333, 0.1727], ["C", 0.8333, 0.6667, 0.1727], ["C", 0.8333, 0.1667, 0.1727], ["Si", 1.0, 0.5, 0.2127], ["Si", 0.1667, 0.8333, 0.2127], ["Si", 0.0, 0.0, 0.2127], ["Si", 0.1667, 0.3333, 0.2127], ["Si", 0.3333, 0.6667, 0.2127], ["Si", 0.3333, 0.1667, 0.2127], ["Si", 0.5, 0.5, 0.2127], ["Si", 0.6667, 0.8333, 0.2127], ["Si", 0.5, 1.0, 0.2127], ["Si", 0.6667, 0.3333, 0.2127], ["Si", 0.8333, 0.6667, 0.2127], ["Si", 0.8333, 0.1667, 0.2127], ["C", 0.1667, 0.6667, 0.226], ["C", 0.3333, 0.0, 0.226], ["C", 0.1667, 0.1667, 0.226], ["C", 0.3333, 0.5, 0.226], ["C", 0.5, 0.8333, 0.226], ["C", 0.5, 0.3333, 0.226], ["C", 0.6667, 0.6667, 0.226], ["C", 0.8333, 0.0, 0.226], ["C", 0.6667, 0.1667, 0.226], ["C", 0.8333, 0.5, 0.226], ["C", 0.0, 0.8333, 0.226], ["C", 0.0, 0.3333, 0.226], ["H", 0.1667, 0.6667, 0.2486], ["H", 0.3333, 0.0, 0.2486], ["H", 0.1667, 0.1667, 0.2486], ["H", 0.3333, 0.5, 0.2486], ["H", 0.5, 0.8333, 0.2486], ["H", 0.5, 0.3333, 0.2486], ["H", 0.6667, 0.6667, 0.2486], ["H", 0.8333, 0.0, 0.2486], ["H", 0.6667, 0.1667, 0.2486], ["H", 0.8333, 0.5, 0.2486], ["H", 0.0, 0.8333, 0.2486], ["H", 0.0, 0.3333, 0.2486], ["O", 0.5941, 0.4116, 0.7303], ["O", 0.2462, 0.7222, 0.7338], ["Ba", 0.0405, 0.8079, 0.6878], ["Lu", 0.4203, 0.8563, 0.7029], ["O", 0.1496, 0.39, 0.7576], ["Ba", 0.8168, 0.339, 0.923], ["O", 0.4984, 0.5044, 0.967], ["O", 0.7483, 0.7775, 0.7502], ["O", 0.3197, 0.1641, 0.8605], ["O", 0.635, 0.2255, 0.6826], ["O", 0.5846, 0.0741, 0.845], ["Lu", 0.5001, 0.5507, 0.6948], ["O", 0.9783, 0.0204, 0.6919], ["O", 0.9856, 0.4904, 0.6127], ["Lu", 0.7133, 0.558, 0.642], ["O", 0.6755, 0.5337, 0.855], ["O", 0.6667, 0.837, 0.6131], ["O", 0.67, 0.3379, 0.6156], ["O", 0.5418, 0.4043, 0.6699], ["O", 0.0004, 0.4895, 0.9651], ["Lu", 0.0519, 0.523, 0.7429], ["Ba", 0.0775, 0.9379, 0.9228], ["O", 0.5722, 0.5093, 0.7889], ["Ba", 0.8202, 0.056, 0.8577], ["Lu", 0.4288, 0.0536, 0.8753], ["O", 0.8249, 0.1448, 0.7961], ["O", 0.9378, 0.6405, 0.9121], ["O", 0.0109, 0.6047, 0.8497], ["Ba", 0.7069, 0.1659, 0.7446], ["O", 0.933, 0.5, 0.7819], ["Lu", 0.6762, 0.6365, 0.9383], ["O", 0.7859, 0.8279, 0.9133], ["O", 0.7302, 0.7114, 0.6784], ["O", 0.5428, 0.2471, 0.9009], ["O", 0.8439, 0.7111, 0.6117], ["Lu", 0.4245, 0.2087, 0.6991], ["Lu", 0.0448, 0.2921, 0.7991], ["O", 0.9218, 0.6249, 0.7288], ["O", 0.8867, 0.5578, 0.6654], ["Lu", 0.4549, 0.3142, 0.7647], ["Lu", 0.7776, 0.4381, 0.6998], ["O", 0.4846, 0.5127, 0.9107], ["Ba", 0.2613, 0.4022, 0.9414], ["Ba", 0.24, 0.9433, 0.76], ["O", 0.5134, 0.995, 0.9647], ["O", 0.4366, 0.0368, 0.7229], ["Lu", 0.3145, 0.9803, 0.6361], ["Lu", 0.1192, 0.6569, 0.937], ["Lu", 0.4401, 0.8694, 0.8243], ["Lu", 0.793, 0.6201, 0.7635], ["Lu", 0.1504, 0.0231, 0.8326], ["Lu", 0.202, 0.5498, 0.8584], ["Lu", 0.89, 0.679, 0.8716], ["Lu", 0.0717, 0.6817, 0.8098], ["Ba", 0.4642, 0.7855, 0.9144], ["O", 0.6216, 0.8229, 0.8114], ["Lu", 0.4972, 0.7856, 0.642], ["O", 0.5201, 0.7382, 0.7177], ["Ba", 0.4101, 0.637, 0.7649], ["O", 0.7419, 0.0814, 0.9067], ["O", 0.8818, 0.0633, 0.7425], ["O", 0.3094, 0.6518, 0.9634], ["O", 0.5227, 0.1864, 0.7812], ["O", 0.6376, 0.9511, 0.6744], ["O", 0.5113, 0.0089, 0.6156], ["O", 0.8384, 0.666, 0.9661], ["O", 0.2851, 0.3439, 0.6939], ["O", 0.991, 0.0199, 0.9643], ["O", 0.5111, 0.4946, 0.6139], ["Ba", 0.9161, 0.9862, 0.6386], ["O", 0.312, 0.8179, 0.6644], ["O", 0.0379, 0.3383, 0.8423], ["O", 0.3755, 0.797, 0.8642], ["O", 0.0655, 0.1039, 0.8018], ["O", 0.1865, 0.5503, 0.9053], ["O", 0.3156, 0.1689, 0.9645], ["O", 0.6531, 0.8088, 0.965], ["O", 0.6452, 0.3151, 0.9643], ["O", 0.1623, 0.8326, 0.9647], ["O", 0.2752, 0.0943, 0.6673], ["Lu", 0.846, 0.9499, 0.7821], ["O", 0.9376, 0.7802, 0.7939], ["Lu", 0.5766, 0.615, 0.8264], ["Lu", 0.462, 0.1314, 0.9417], ["O", 0.3259, 0.6829, 0.6126], ["O", 0.9911, 0.901, 0.862], ["O", 0.3296, 0.9469, 0.9137], ["O", 0.171, 0.3238, 0.6158], ["Lu", 0.7599, 0.8867, 0.7084], ["Ba", 0.7225, 0.3128, 0.8193], ["Ba", 0.125, 0.5208, 0.6526], ["O", 0.4053, 0.5784, 0.6596], ["O", 0.3349, 0.1717, 0.6131], ["O", 0.8369, 0.1598, 0.6153], ["O", 0.8445, 0.1828, 0.9657], ["Lu", 0.1018, 0.2106, 0.7215], ["O", 0.9258, 0.3674, 0.7131], ["Lu", 0.7968, 0.9952, 0.9414], ["O", 0.3875, 0.5019, 0.8495], ["Lu", 0.4732, 0.3886, 0.8765], ["Lu", 0.3433, 0.3378, 0.6438], ["Lu", 0.6849, 0.1797, 0.6422], ["O", 0.2597, 0.652, 0.8098], ["O", 0.1421, 0.8419, 0.6124], ["O", 0.2527, 0.9113, 0.8163], ["O", 0.2676, 0.1729, 0.7394]]}, "definitions": "The barrier for holes is the channel's valence edge less the insulator's, and that for electrons is the insulator's conduction edge less the channel's. By our own rule, the glass's valence edge passes over one filled level for every 20 anions, which in oxides usually puts it 0.2 to 0.7 eV under the highest, and with nitrogen can put it further. Its conduction edge passes over up to as many empty levels that are spread over fewer than ten atoms.", "run_times": ["r²SCAN and HSE06 on the channel's crystal (8 atoms): 8 s on 16 vCPUs (Intel Xeon).", "melt, quench and vibrations of the glass with PET-MAD, 6 runs (94 atoms): 1,354 to 1,436 s each on 4 vCPUs (AMD EPYC).", "r²SCAN relaxation of the glass in the DFT code, 6 runs (94 atoms): 343 to 1,235 s each on 16 vCPUs (AMD EPYC, Intel Xeon).", "levels of the glass in the DFT code, once with HSE06 and twice with dielectric-dependent PBE0, 6 runs (94 atoms): 731 to 1,010 s each on 16 vCPUs (Intel Xeon).", "melt and quench of the insulator on the channel with PET-MAD, 10 runs (274 atoms): 994 to 2,173 s each on 16 vCPUs (AMD EPYC).", "r²SCAN relaxation of the stack in the DFT code, 10 runs (370 atoms): 342 to 530 s each on 16 vCPUs (AMD EPYC, Intel Xeon)."]}